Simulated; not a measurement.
{"formula": "Mn5Al", "space_group": "C2/m", "property": "a calculation that gave no result", "of": {"calculation": "magnetocrystalline anisotropy", "settings": {"functional": "r2SCAN", "self-consistent": false}}, "method": {"name": "magnetocrystalline anisotropy, for the crystal as relaxed in r²SCAN", "program": "dft"}, "notes": ["The remaining notes are on the crystal's structure and ground state.", "r²SCAN can give a metal moments that are too large, or that the real one lacks, and can choose the wrong order.", "r²SCAN's large moments on Mn made several metals' volumes over 5% too large in our tests."], "caution": "The crystal's structure or ground state is in some doubt; see the notes after the results.", "structure": {"cell": {"a": 9.198, "b": 4.334, "c": 5.321, "beta": 125.44}, "sites": [["Mn", "2a", 0, 0, 0], ["Mn", "4i", 0.3364, 0, 0.622], ["Mn", "4i", 0.3296, 0, 0.1172], ["Al", "2c", 0, 0, 0.5]], "relaxed_in": "r²SCAN", "starting_structure": "a calculated one from the Alexandria database"}, "ground_state": {"method": "r²SCAN", "program": "dft", "energy_above_hull_meV_per_atom": 8, "magnetic_order": "antiferromagnetic"}, "notes_on_the_results": {"notes": ["The anisotropy is not settled, since the spins' response to spin–orbit coupling comes out unstable. An unstable response may be the method's fault, or the calculated collinear order may be no minimum.", "The remaining notes are on the crystal's structure and ground state.", "The crystal's relaxation moved far from the starting structure."]}, "run_times": {"this_calculation": ["r²SCAN single point with force-theorem magnetic anisotropy, stopped by an error, 3 runs (12 atoms, 252 k-points, spin-polarised): 51 to 76 s each on 16 vCPUs (AMD EPYC), summing to 3.2 min."]}}